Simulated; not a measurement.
{"formula": "Fe2Ni2Ir5", "space_group": "C2/m", "property": "altermagnetism and spin splitting", "method": {"name": "r²SCAN", "program": "dft", "known_error": "Its classing of a given order agreed with a second analysis for all 137 antiferromagnets in our tests, so it is as sure as the calculated order and structure."}, "notes": ["In the calculated order, spins are parallel out to 2.65 Å, and opposed in all of the Fe–Ni pairs at 3.71 Å and in none of the Ni–Ni pairs at 3.74 Å. The real crystal's pattern can be another.", "The values leave out spin–orbit coupling.", "The remaining notes are on the crystal's structure and ground state.", "r²SCAN puts the magnetic metals Cr, Fe and Co too low in energy beside many of their compounds, so one that has been made can seem unstable, most of all where that element is among its competing phases.", "r²SCAN can give a metal moments that are too large, or that the real one lacks, and can choose the wrong order."], "structure": {"cell": {"a": 11.133, "b": 3.787, "c": 5.916, "beta": 108.34}, "sites": [["Fe", "4i", 0.1118, 0, 0.6644], ["Ni", "4i", 0.4457, 0, 0.6668], ["Ir", "2a", 0, 0, 0], ["Ir", "4i", 0.2242, 0, 0.3358], ["Ir", "4i", 0.3363, 0, 0.0055]], "relaxed_in": "r²SCAN", "starting_structure": "a calculated one from the Alexandria database"}, "values": {"is_altermagnet": false, "largest_spin_moment_within_a_sphere_μB": 3.16}, "ground_state": {"method": "r²SCAN", "program": "dft", "energy_above_hull_meV_per_atom": 82, "magnetic_order": "antiferromagnetic"}, "notes_on_the_results": {"notes": ["It isn't an altermagnet, since a translation takes one spin's atoms to the other's, which makes the two spins' bands the same at every k-point. None of the orders that were searched is one."]}}